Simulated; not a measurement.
{"formula": "La6Co13Sn", "space_group": "I4/mcm", "property": "surface energy and work function", "of": {"face": "(1 0 3)", "terminations": ["Co, with Co at 0.09 Å, Co at 0.17 Å, Co at 0.45 Å, La at 0.70 Å, Co at 0.83 Å, 2 Co at 0.94 Å, La at 1.17 Å, LaCo at 1.26 Å, Sn at 1.50 Å, LaCo at 1.74 Å, La at 1.83 Å, 2 Co at 2.06 Å, Co at 2.17 Å, La at 2.30 Å, Co at 2.55 Å, Co at 2.83 Å, Co at 2.91 Å, Co at 3.00 Å, Co at 3.28 Å, La at 3.52 Å and 3 Co at 3.73 Å beneath it as cut", "Co, with La at 0.25 Å and 3 Co at 0.45 Å beneath it as cut"]}, "method": {"name": "r²SCAN on a slab", "program": "dft", "known_error": "In our r²SCAN tests on four faces of Fe and Ni, work functions were 0.25 to 1.0 eV too low, and Fe's mean surface energy matched measurement; other magnets' are untested."}, "notes": ["The surface stress is rough: in our test on one face of a metal, it went from 0.8 to 1.9 N/m with the mesh and the thickness.", "The moments are sizes, for each element's outermost atoms, however deep those lie. Each is within a sphere whose radius is about 0.4 of its atom's shortest bond, so a change in that bond at the face changes the value by that alone.", "The cut breaks 17.1 Co–Co (2.36 to 2.64 Å), 15.6 La–Co (3.04 to 3.50 Å), 5.9 La–La (3.53 to 3.84 Å) and 4.5 La–Sn (3.40 to 3.55 Å) bonds per nm², for the two new faces together.", "The slab's two sides differ, so its energy and stress are their means, and any pair of numbers is in the order of the terminations.", "The slab is bare and stoichiometric. A learned potential (PET-OMat) chose its cut and starting positions, from which r²SCAN relaxed it, with its middle held. A reconstruction may have been missed, and no other thickness was tried.", "The values leave out spin–orbit coupling.", "The remaining notes are on the crystal's structure and ground state.", "r²SCAN puts the magnetic metals Cr, Fe and Co too low in energy beside many of their compounds, so one that has been made can seem unstable, most of all where that element is among its competing phases.", "r²SCAN can give a metal moments that are too large, or that the real one lacks, and can choose the wrong order."], "caution": "Some of these results are doubtful; see the notes after them.", "structure": {"cell": {"a": 7.942, "c": 24.147}, "sites": [["La", "8f", 0, 0, 0.1031], ["La", "16l", 0.1572, 0.6572, 0.1831], ["Co", "4d", 0, 0.5, 0], ["Co", "16k", 0.0641, 0.2094, 0], ["Co", "16l", 0.1122, 0.6122, 0.4143], ["Co", "16l", 0.1792, 0.6792, 0.0546], ["Sn", "4a", 0, 0, 0.25]], "relaxed_in": "r²SCAN", "starting_structure": "a calculated one from the Materials Project", "slab": {"atoms": 80, "thickness_A": 11.3, "surface_cell": {"a": 7.94, "b": 17.42, "gamma": 103.2}}}, "values": {"mean_surface_energy_J_per_m2": 1.4, "work_function_eV": [3.2, 3.25], "mean_tensile_surface_stress_averaged_over_directions_N_per_m": 1.1, "outer_atoms_move_out_from_slab_middle_A": [{"Co": -0.25}, {"Co": -0.22}], "moment_within_spheres_of_topmost_atoms_μB": [{"Co": 1.75}, {"Co": 2.05}], "their_moment_within_spheres_in_the_crystal_μB": [{"Co": 1.88}, {"Co": 1.84}]}, "ground_state": {"method": "r²SCAN", "program": "dft", "energy_above_hull_meV_per_atom": 11, "magnetic_order": "ferromagnetic"}, "notes_on_the_results": {"notes": ["Relaxing forms new La–Co bonds of 2.14 Å in place of severed ones.", "It moves La atoms by up to 1.8 Å, so the values are of a face that has rearranged, and may no longer end as it was cut.", "The slab was started in the crystal's magnetic order, and no other was tried at the face. Some Co atoms near a face lost over 1.5 μB. That may be real, but the run may also have settled in a higher state, which would make its values false.", "Another cut of this face gives 1.38 J/m², as the mean of its two sides."]}, "run_times": {"this_property": ["The learned potential PET-OMat, first guess at the structure, which DFT may not use (40 atoms): 9 s on 4 vCPUs (AMD EPYC).", "The learned potential PET-OMat, screening and relaxations of candidate slabs, 3 runs (at most 96 atoms): from 1.8 min (1 face) to 3.7 min (4 faces) on 16 vCPUs (AMD EPYC), summing to 7.8 min.", "r²SCAN relaxation in a fixed cell, 2 runs (40 atoms, 25 k-points, spin-polarised, cell with vacuum, 5 steps): 2.0 to 2.2 min each on 16 vCPUs (AMD EPYC).", "r²SCAN relaxation in a fixed cell, 4 runs (80 atoms, 15 k-points, spin-polarised, cell with vacuum): from 18 min (11 steps) to 42 min (15 steps) on 32 vCPUs, summing to 2.1 h.", "r²SCAN single point, 5 runs (40 atoms, spin-polarised): from 1.8 min (49 k-points, cell with vacuum) to 8.4 min (315 k-points) on 16 vCPUs, summing to 26 min.", "r²SCAN single point, 4 runs (80 atoms, spin-polarised, cell with vacuum): from 12 min (35 k-points) to 21 min (28 k-points) on 32 vCPUs (AMD EPYC), summing to 59 min.", "Together these used 108 vCPU-hours.", "These runs were for 6 cuts of its faces together."]}}